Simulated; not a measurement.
{"formula": "K3Zn2FeF9", "space_group": "C2/m", "property": "refractive index and optical absorption", "method": {"name": "r²SCAN+U by independent particles, moved to HSE06's gap, without excitons, local fields, phonons or spin–orbit coupling", "program": "dft", "known_error": "We have no test on magnets, and in our tests on 54 other crystals with direct gaps over 1.2 eV, it missed the refractive index measured below the gap by 3% on average."}, "notes": ["In a magnet one shift for all transitions is crude, and those within an ion's own shell, which colour many such crystals, are missing.", "The onsets share the error of HSE06's gap. In our tests on 44 magnetic insulators of 3d metals, HSE06 missed the measured gap, mostly an edge of absorption, by 0.7 eV on average, and was usually too wide.", "The remaining notes are on the crystal's structure and ground state.", "In our tests on five chlorides and bromides, the gap in r²SCAN with a U was up to 1.5 eV too narrow. We have tested no fluoride, whose gap may be several eV too narrow.", "r²SCAN+U can choose the wrong magnetic order, or give one to a crystal that really has none.", "With a U, an order of the d orbitals can distort a crystal far more than it really does."], "caution": "Some of these results are doubtful; see the notes after them.", "structure": {"cell": {"a": 10.011, "b": 5.71, "c": 7.083, "beta": 90.01}, "sites": [["K", "2a", 0, 0, 0], ["K", "4i", 0.334, 0, 0.3325], ["Zn", "4i", 0.3335, 0, 0.836], ["Fe", "2c", 0, 0, 0.5], ["F", "2b", 0, 0.5, 0], ["F", "4e", 0.25, 0.25, 0], ["F", "4i", 0.1716, 0, 0.6682], ["F", "8j", 0.0831, 0.249, 0.3281]], "relaxed_in": "r²SCAN+U (U = 2.5 eV on Fe)", "starting_structure": "a calculated one from the Alexandria database"}, "values": {"refractive_index_at_long_wavelengths": 1.5, "electronic_permittivity": 2.25, "refractive_index_at_589_nm": 1.51, "birefringence_at_long_wavelengths": 0.004, "birefringence_at_589_nm": 0.004, "abbe_number": 75, "onset_of_direct_absorption_at_1_per_μm_eV": 6.52, "onset_above_band_gap_eV": 3.12, "onset_of_direct_absorption_at_10_per_μm_eV": 7.62, "direct_absorption_at_589_nm_per_μm": 0, "efficiency_of_an_ideal_solar_cell_0.5_μm_thick_by_direct_absorption_percent": 0.0}, "ground_state": {"method": "r²SCAN+U", "program": "dft", "energy_above_hull_meV_per_atom": 2, "magnetic_order": "antiferromagnetic"}, "notes_on_the_results": {"notes": ["Every transition is moved up by 0.64 eV, which makes the least direct gap 3.42 eV, as in HSE06. The band gap in HSE06 is 3.40 eV, and without phonons nothing is absorbed between the two.", "The transition across r²SCAN+U's least direct gap is forbidden or nearly so: its Kane energy 2|p|²/m is under 0.01 eV. No transition at that point up to 3.0 eV higher has a mean Kane energy of 1 eV.", "Direct absorption that is under 1 per μm, but can still matter in a thick piece, begins at the least direct gap of 3.42 eV.", "Some polarisation reaches 1 per μm at 5.85 eV, but from 5.94 to 6.43 eV none does, and only at 6.63 eV do they all. The first polarisation lies at 41° from a and the last at 34° from a, 57° apart. In between, the strongest absorption falls back to 0.49 per μm, at 6.00 eV.", "Up to 10 eV, the mean ε₂, smoothed by 0.1 eV, has a peak of 1.3 at 8.7 eV.", "A weaker band lies below the main absorption, and the onset at 1 per μm may be either's.", "The remaining notes are on the crystal's structure and ground state.", "The crystal's structure is within 0.1 Å of space group P-3m1.", "The crystal's relaxation began in space group P-3m1 with 15 atoms in the primitive cell, and didn't keep that symmetry."]}, "run_times": {"this_property": ["HSE06 single point with band energies (30 atoms, 24 k-points, bands at 4 k-points, spin-polarised): 3.4 min on 16 vCPUs (Intel Xeon).", "r²SCAN+U single point with independent-particle optics (30 atoms, 128 k-points, 228 bands, k·p interpolation between the k-points, spin-polarised): 1.8 min on 16 vCPUs (AMD EPYC).", "r²SCAN+U single point with independent-particle optics (30 atoms, 128 k-points, 1 k-point for the optics, 57 empty bands, spin-polarised): 2.9 min on 16 vCPUs (Intel Xeon).", "Together these used 2.2 vCPU-hours."]}}